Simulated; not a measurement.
{"formula": "Mg3Ag", "space_group": "P6_3/mmc", "property": "relaxed structure and formation energy", "method": {"name": "r²SCAN", "program": "dft", "known_error": "On alloys and other crystals with few anions or none in our tests, it missed measured formation enthalpies by 0.05 eV per atom and volumes by 1.5% on average. Its competing phases and elements may have used any of our builds. Put on one zero, their energies agreed within 0.13 meV per atom in nine of ten, but about one magnetic run in fifty ended in another state."}, "notes": ["A learned potential took the relaxation's first steps, and DFT finished it. No distortion of lower symmetry was looked for, except any that an order of spins or orbitals brings, so the crystal may be unstable against one.", "The hull is built from a list of measured and predicted phases of these elements, in the same method. Most of those were relaxed by a learned potential and then loosely by DFT, which in a few left the potential's cell as it was.", "In our tests the cohesive energies of 22 transition metals missed by 0.4 eV per atom on average, and a compound carries its elements' errors in proportion.", "The states at the Fermi level are averaged over about 0.1 eV.", "The formation energy is relative to hcp Mg and fcc Ag.", "The relaxed crystal is itself among the listed phases, one from the Materials Project."], "structure": {"cell": {"a": 6.132, "c": 4.864}, "sites": [["Mg", "6h", 0.8287, 0.6574, 0.25], ["Ag", "2c", "1/3", "2/3", 0.25]], "relaxed_in": "r²SCAN", "before_relaxation": {"source": "a calculated one from the Materials Project", "space_group": "P6_3/mmc", "cell": {"a": 6.112, "c": 4.883}, "sites": [["Mg", "6h", 0.8288, 0.6576, 0.25], ["Ag", "2c", "1/3", "2/3", 0.25]]}}, "values": {"formation_energy_eV_per_atom": -0.11, "energy_above_hull_meV_per_atom": 20, "cohesive_energy_eV_per_atom": 2.11, "band_gap_eV": 0.0, "states_at_fermi_level_per_eV_per_atom": 0.29, "unenhanced_sommerfeld_coefficient_mJ_per_K2_per_mol_of_atoms": 0.68, "density_g_per_cm3": 3.79, "volume_Å3_per_atom": 19.8, "magnetic_order": "none", "dimensions_of_bonding": 3, "is_polar": false, "nearest_neighbours_Å": {"Mg–Ag": 2.98}, "neighbours": {"Mg": "4 Ag (2 at 2.98 and 2 at 3.07 Å) and 8 Mg (2 at 2.98, 4 at 3.04 and 2 at 3.15 Å) [anticuboctahedron]", "Ag": "12 Mg (6 at 2.98 and 6 at 3.07 Å) [anticuboctahedron]"}, "lowest_mixture_of_other_formulas": [{"formula": "Mg26Ag7", "space_group": "Fm-3", "share_of_atoms": 0.688, "formation_energy_eV_per_atom": -0.117, "structure_is_from": "the Materials Project"}, {"formula": "Mg2Ag", "space_group": "Fd-3m", "share_of_atoms": 0.312, "formation_energy_eV_per_atom": -0.16, "structure_is_from": "Alexandria"}], "energy_above_that_mixture_meV_per_atom": 20}, "measured": ["Measured on AgMg3 (phase not stated): band gap 0 eV (metallic, no gap)."], "notes_on_the_results": {"notes": ["Another structure of this formula, one built by analogy with a form of Mg₃Au, in space group P-3c1, lies 14 meV per atom below the crystal. That structure has a formation energy of −0.125 eV per atom and 20.7 Å³ per atom, and is listed with 24 atoms in its primitive cell. On its own mesh of k-points, that structure's gap is zero in r²SCAN.", "No moments survive from a start with parallel spins."]}, "run_times": {"relaxation_and_ground_state": ["The learned potential PET-MAD, first guess at the structure, which DFT may not use (8 atoms): 9 s on 4 vCPUs (Intel Xeon).", "r²SCAN single point, 4 runs (8 atoms): from 4 s (80 k-points, spin-polarised) to 14 s (640 k-points) on 4 vCPUs (Intel Xeon), summing to 31 s.", "r²SCAN relaxation, 2 runs (8 atoms): 10 s (640 k-points, 5 steps) and 16 s (288 k-points, 4 steps) on 4 vCPUs (Intel Xeon).", "r²SCAN single point with band energies (8 atoms, 392 k-points, bands at 148 k-points): 22 s on 4 vCPUs (Intel Xeon Platinum 8259CL).", "Together these used 5.9 vCPU-minutes."]}}